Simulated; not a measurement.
{"formula": "Na2Sb4O7", "space_group": "C2/c", "property": "point defect", "of": {"defect": "Cl on O's site", "site": ["O", "8f", 0.2067, 0.3158, 0.0422]}, "method": {"name": "HSE06 supercell at one k-point, with the atoms held where r²SCAN left them after a search in PBEsol, and corrected for its size", "program": "VASP 6.6.1, with our DFT code for the band gap and the permittivities, and pydefect 0.10.1 for the correction"}, "notes": ["A charge more negative than −1 would be unusual for this defect, and isn't counted. Its last electrons may be trapped on the host's atoms beside it.", "The remaining notes are on the crystal's structure and ground state.", "The gap in r²SCAN is typically 20 to 30% too narrow, by our tests."], "caution": "Some of these results are doubtful; see the notes after them.", "structure": {"cell": {"a": 11.259, "b": 16.712, "c": 5.688, "beta": 117}, "sites": [["Na", "8f", 0.0801, 0.0931, 0.0731], ["Sb", "8f", 0.1421, 0.2453, 0.682], ["Sb", "8f", 0.214, 0.4318, 0.2758], ["O", "4e", 0, 0.8044, 0.25], ["O", "8f", 0.1357, 0.1357, 0.4932], ["O", "8f", 0.2067, 0.3158, 0.0422], ["O", "8f", 0.1935, 0.0131, 0.8996]], "relaxed_in": "r²SCAN", "starting_structure": "a measured one from the Crystallography Open Database"}, "values": {"host_band_gap_eV": 4.04, "stable_charges": [1, -1], "further_charges_may_be_stable": true, "transition_levels": [{"charges": "+1/-1", "above_valence_band_eV": 2.69, "below_conduction_band_eV": 1.35}]}, "ground_state": {"method": "r²SCAN", "program": "our DFT code", "energy_above_hull_meV_per_atom": 0, "magnetic_order": "none"}, "notes_on_the_results": {"notes": ["Charges from +1 to −3 were calculated, in a supercell of 52 atoms whose images lie 10.2 Å apart. There, at one mean-value k-point, away from Γ, VASP relaxed 21 defect structures with PBEsol, and then, with r²SCAN, the best at each charge that the defect held. A relaxation stops, often at its first step in the second functional, once it is predicted to gain under 4 meV more in the first or 8 meV in the second, and that gain is counted. One that runs out of steps may have up to 50 meV left. The size correction (after Kumagai and Oba) uses a static permittivity of 9 to 22 by axis. Of three sites it is on the one that is lowest at a charge of +1, by 0.74 and 1.16 eV in PBEsol. Its other charges were started only there, and on another site its levels may differ. Of the four sites that O has, only three were calculated.", "VASP then ran HSE06 on five of the defect's structures and on the perfect cell, with the atoms held. Those are the states that were stable in r²SCAN or might become so, and the hybrid hasn't tested any other charge. The valence-band top is the perfect cell's highest level, moved by r²SCAN's step from its k-point to the true top, and the gap of 4.0 eV is HSE06's by our DFT code. These values leave out spin–orbit coupling, which hardly changes the ground state's gap.", "The study in r²SCAN has these doubts. At a charge of −3, but for the move of the conduction-band bottom to HSE06's, electrons are bound hardly more deeply than in the perfect crystal, if at all, and may lie on the host. So that charge isn't counted. Whether a charge more negative than −1 is stable isn't known, since that turns on an energy that this method can't give. The hybrid ran only on its structures, so a level beside a charge of −3 isn't settled here either.", "As the Fermi level rises through the gap, the defect's charge seems to go from +1 to −1, then −3. (+1/−1) lies 2.69 eV above the valence-band top and 1.35 eV below the conduction-band bottom. It takes more than one electron at once (negative U), and there the charge 0 lies 0.46 eV higher. (−1/−3) isn't settled, and came out 3.97 eV above the valence-band top and 0.07 eV below the conduction-band bottom. It takes more than one electron at once, but there the charge −2 lies 0.09 eV higher, so near that a negative U isn't shown.", "Counting from the valence-band top, the study from r²SCAN's energies, in the same gap, has (+1/−1) at 2.62 eV; (−1/−3) at 3.87 eV. Not all of that study's levels are settled.", "At a charge of +1, it has 4 Sb at 2.80 to 3.41 Å and 4 O at 3.08 to 3.31 Å, where O had 3 Sb at 1.99 to 2.33 Å and 3 O at 2.54 to 3.03 Å (of which 1 Sb is now 4.28 Å away), and lies 2.3 Å off the site, and one O atom has moved 1.4 Å towards the defect's site. At a charge of −1, it has 5 Sb at 2.88 to 3.39 Å and 2 O at 3.12 to 3.16 Å, where O had 3 Sb at 1.99 to 2.33 Å and 1 O at 3.03 Å (of which 1 Sb is now 4.23 Å away), and lies 2.3 Å off the site. At a charge of −3, it has 4 Sb at 2.83 to 3.37 Å and 3 O at 2.95 to 3.43 Å, where O had 3 Sb at 1.99 to 2.33 Å and 1 O at 3.03 Å (of which 2 Sb are now 3.59 to 4.18 Å away), and lies 2.7 Å off the site, and 2 O atoms have moved 0.7 to 0.9 Å away from the defect's site.", "That near the conduction-band bottom, and at so high a charge, (−1/−3) may not lie in the gap at all, given the error of the correction for the cell's size.", "At a charge of +1, −1 and −3 it has moved so far that it is really an interstitial beside a vacancy. Only the nearest neighbours are listed, so longer bonds may be left out.", "HSE06 often makes so wide a gap too narrow, by a few tenths of an eV or, in the widest, by over 2 eV, so levels may lie further from one edge or both than is given, and one just inside the true gap may be missed."], "on_the_method": {"known_error": "Twenty donors' levels were 0.13 eV from measured ones on average, but the eight deeper than 0.1 eV were 0.3 off and the worst 1.2."}}, "run_times": {"this_property": ["Our DFT code, r²SCAN single point (26 atoms, 24 k-points): 17 s on 4 vCPUs (Intel Xeon).", "Our DFT code, HSE06 single point with band energies (26 atoms, 18 k-points, bands at 3 k-points): 2.5 min on 16 vCPUs (Intel Xeon).", "Our DFT code, r²SCAN single point with band energies (26 atoms, 45 k-points, bands at 4 k-points): 13 s on 16 vCPUs (Intel Xeon).", "Our DFT code, r²SCAN DFPT Γ-point phonons, permittivity and Born charges with their ground state (26 atoms, 24 k-points, further k-points of its own for the field's response): 2.4 min on 16 vCPUs (Intel Xeon).", "pydefect, finite-size charge corrections, 26 runs: 1 to 3 s each on 4 vCPUs, summing to 54 s.", "Its runs, timed or not, include those on the perfect crystal, and the semilocal search for the defect's structures."]}}